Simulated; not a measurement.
{"property": "capture of carriers at a defect's level", "host": "α-quartz SiO₂", "formula": "SiO2", "space_group": "P3_221", "defect": "Al on a site of Si next to an interstitial F", "symbol": "Al_Si–F_i", "level": "(0/-1)", "series": ["Capture at the levels of Al_Si–F_i in α-quartz SiO₂", "Capture at the (0/-1) level of Al_Si in α-quartz SiO₂, alone and with a neighbouring defect", "Capture at the (0/-1) level of F_i in α-quartz SiO₂, alone and with a neighbouring defect"], "method": "Every value is calculated by DFT, and not measured, in our plane-wave PAW DFT code. Each is under its method's name: the screened hybrid HSE06; DD-r²SCAN, which is r²SCAN with a share of 1/ε∞ = 0.417 of unscreened exact exchange; the middle-range hybrid HISS; or plain r²SCAN, whose gap is too narrow. The cell has 144 sites, on r²SCAN's lattice, with one mean-value k-point and smooth cutoffs centred on 510 eV (HSE06 and HISS) and 570 eV (DD-r²SCAN and r²SCAN). Each charge's start came from a search of many sites, shapes and spins in r²SCAN and HSE06, on an earlier build. HSE06 relaxed those starts. To find two states that a downhill path joins, one charge's structure is then given the other charge and relaxed. Each method relaxed both states at those spins, and followed each along the line through the minima, with closed shells kept unpolarised. Lower electronic states were searched for at both minima's structures, and not at the other points. The points take a looser SCF tolerance than the default, which moved a test's energy by under 0.2 meV. Where the carrier leaves its orbital on the defect, the difference of the two curves is extended as a straight line. Levels have Kumagai and Oba's correction (Phys. Rev. B 89, 195205), and count from that method's own band edges. The ions beyond the cell are added, as a second vibration that a point charge displaces, to the relaxation energies, Huang–Rhys factors, light, barriers and cross-sections. Cross-sections follow Alkauskas, Yan and Van de Walle (Phys. Rev. B 90, 075202), on each method's anharmonic curves. All take HSE06's electron–phonon coupling with the bands within 26 meV of the edge, uncorrected for the cell's charge, and a point charge's Sommerfeld factor at HSE06's harmonic mean mass. That analysis is by our own code. There is no spin–orbit coupling, dispersion term, vibrational entropy or narrowing of the gap by vibrations.", "lab_check": {"result": "This kind missed most of the marks that were set before it was compared with measurements. Only its levels passed. The figures are HSE06's, mostly for Si, Ge and GaN, and no gate oxide or silicon nitride was checked.", "levels": "Passed in HSE06 and DD-r²SCAN, and missed in the other two. 55 of 57 were found, and missed by 0.13 eV on average (10% of the gap), and by up to 0.67. DD-r²SCAN's missed by 0.13, HISS's by 0.18 and r²SCAN's by 0.28. Differences within a host missed by 0.14 eV, which is 90% of their mean size, though those over 0.2 eV had the right sign in 93% of pairs. The only three in oxides (Ga₂O₃ and ZnO) were all about 0.4 eV too shallow (34 to 71% of their depth). HSE06's gaps of GaN and AlN are 8% too narrow, and the other hybrids' 5 to 16% too wide. Oxides' gaps may be further off.", "relaxation_energies": "Missed. 20 were too large by 0.17 eV on average (53% of the measured mean), as an offset and not a factor, and the other hybrids' were larger still. In GaN about 0.07 eV of that comes from how the measured ones are defined. Changes within a host were good to 28%, and those over 0.1 eV had the right sign in 96% of pairs. Ten phonon energies were 37% too low, largely as they leave out the ions beyond the cell.", "light": "Missed. All 16 energies were too low, by 0.45 eV on average (17%; DD-r²SCAN's missed by 12% and HISS's by 11%) and by up to 1.3 in ZnO, though changes over 0.2 eV within a host all had the right sign. Ten widths in GaN were within 11% on average, but their order was unreliable.", "cross_sections": "Missed badly. 30 of 44 got a value. The 16 that release under three times their relaxation energy were off by a median factor of 10, and by up to 10⁵. The other 14 were off by a median factor of about 6,000, and by up to 10¹⁰ or more, nearly all too low, as were all 7 at attractive centres.", "barriers": "Missed. The cross-sections' own had a value for only 11, which missed by 0.02 eV on average, or as much as their size. Of the 16 classical barriers on the curves, 8 were under 0.1 eV, and the rest were 0.12 to 2.3 eV. So a high barrier or a small cross-section here doesn't show that the real capture is slow."}, "known_error": "A random sample, of 69 levels of 25 defects, was repeated in HSE06 in a cell about twice as large, at one k-point. In gaps over 2 eV the levels moved by 0.3% of the gap on average, the relaxation energies by 1.5% of their mean and the barriers by 5% of theirs. In narrower gaps those were 1.3%, 7% and 27%, the last mostly in a few cases. Cross-sections typically moved under twofold, but at worst by over 10⁵ (in Ge). By the later, fuller set of those repeats, about one in nine distances between the minima, and one in seven Huang–Rhys factors, moved by 10% or more. Searching 26 crossings in all coordinates changed their barriers by about 20% of their mean, and lowered 5 by over 0.1 eV. In a small cell, VASP's HSE06 repeated 172 sums of the two relaxation energies to 0.3% of their mean in the wider gaps, and to 0.5% in the narrower. In one more it ended in another electronic state, and was 55% higher. A barrier that rests on an extended curve is rough. Searching 61 defects again, with three times the random moves, found a lower state at 7 of their 183 stable charges (4%).", "definitions": "Q is the mass-weighted distance along the straight line from the higher charge's minimum (x = 0) to the lower's (x = 1). A charge's relaxation energy is its energy at the other's structure above its own minimum. Its phonon energy is from the cell's curvature along Q about that minimum, and its Huang–Rhys factor counts the phonons in its relaxation. A barrier on the curves is the least classical energy at which the two states meet, with the carrier at its band's edge. Tunnelling or a crossing off the line can make a real activation energy far lower, and a repulsive centre's field adds to it. Marcus's is (released − λ)²/4λ, for the mean relaxation energy λ, where the two are within twofold. A capture is inverted if it releases more than the final charge's relaxation energy. Light's energies are vertical ones, between the level and that band's edge. They're given where they lie in the gap and both charges keep the carrier on the defect, and don't show that it glows. A width is at half height, for a Gaussian. It takes one vibration along the line for all those in the cell, and so is narrower than they would give wherever soft and stiff ones both take part. A cross-section is for direct capture by many phonons alone, into one final structure, and is the coefficient over √(3kT/m), with the density-of-states mass. It leaves out capture through excited or hydrogen-like states, other vibrations, Auger capture and light, so a real one can be far larger. The carrier is taken to be in its band, though many oxides trap holes by themselves. A host's atom between the sites, with an empty site beside it, has sometimes just swung aside by about 1 Å, with its bonds whole. A small v is a vacancy.", "notes_with_values_in_HSE06_unless_they_name_another_method": ["Some of these results are doubtful; see the notes after them."], "band_gap_eV": {"HSE06": 7.82, "DD-r²SCAN": 10.58, "HISS": 8.97, "r²SCAN": 6.61}, "level_above_valence_band_eV": {"HSE06": 2.41, "DD-r²SCAN": 3.83, "HISS": 3.04, "r²SCAN": 1.36}, "distance_between_the_minima_u½Å": {"HSE06": 9.82, "DD-r²SCAN": 10.32, "HISS": 10.13, "r²SCAN": 10.0}, "longest_move_of_an_atom_Å": {"HSE06": 1.84, "DD-r²SCAN": 1.92, "HISS": 1.88, "r²SCAN": 1.9}, "part_of_each_relaxation_energy_from_ions_beyond_the_cell_eV": 0.33, "states": [{"charge": 0, "net_spin_μB": 0, "structure_in_HSE06": "One Al lies 0.32 Å from a 4-fold site of Si, with 4 O at 1.68 to 1.93 Å. One F lies between the sites, with 1 O at 1.40 Å. Those two atoms are 2.63 Å apart.", "relaxation_energy_eV": {"HSE06": 2.83, "DD-r²SCAN": 4.04, "HISS": 3.73, "r²SCAN": 1.66}, "phonon_energy_meV": {"HSE06": 53, "DD-r²SCAN": 60, "HISS": 57, "r²SCAN": 50}, "Huang_Rhys_factor": {"HSE06": 50.0, "DD-r²SCAN": 65.0, "HISS": 62.0, "r²SCAN": 30.0}}, {"charge": -1, "net_spin_μB": 1, "structure_in_HSE06": "One Al lies on a 4-fold site of Si, with 4 O at 1.71 to 1.84 Å. One F lies between the sites, with 1 Si at 1.74 Å and 1 O at 1.99 Å. Those two atoms are 2.64 Å apart.", "relaxation_energy_eV": {"HSE06": 4.86, "DD-r²SCAN": 5.48, "HISS": 5.34, "r²SCAN": 4.29}, "phonon_energy_meV": {"HSE06": 48, "DD-r²SCAN": 48, "HISS": 48, "r²SCAN": 47}, "Huang_Rhys_factor": {"HSE06": 97.0, "DD-r²SCAN": 110.0, "HISS": 110.0, "r²SCAN": 87.0}}], "electron_capture": {"reaction": "Al_Si–F_i(0) + e⁻ → Al_Si–F_i(-1)", "centre": "neutral", "energy_released_eV": {"HSE06": 5.41, "DD-r²SCAN": 6.75, "HISS": 5.93, "r²SCAN": 5.25}, "barrier_on_the_curves_eV": {"HSE06": "not found, as too few points count", "DD-r²SCAN": "not found, as too few points count", "HISS": "not found, as too few points count", "r²SCAN": "not found, as too few points count"}, "Marcus's_barrier_eV": {"HSE06": 0.16, "DD-r²SCAN": 0.21, "HISS": 0.11}, "emitted_light_eV": {"HSE06": 0.55, "DD-r²SCAN": 1.27, "HISS": 0.6, "r²SCAN": 0.96}, "no_cross_section": "No usable electron–phonon coupling was obtained."}, "hole_capture": {"reaction": "Al_Si–F_i(-1) + h⁺ → Al_Si–F_i(0)", "centre": "attractive", "energy_released_eV": {"HSE06": 2.41, "DD-r²SCAN": 3.83, "HISS": 3.04, "r²SCAN": 1.36}, "barrier_on_the_curves_eV": {"DD-r²SCAN": 0.02, "r²SCAN": 0.07}, "Marcus's_barrier_eV": {"HSE06": 0.13, "DD-r²SCAN": 0.05, "HISS": 0.12}, "absorbed_light_that_frees_the_carrier_eV": {"HSE06": 7.27, "DD-r²SCAN": 9.31, "HISS": 8.38, "r²SCAN": 5.64}, "no_cross_section": "No usable electron–phonon coupling was obtained."}, "agreement_between_methods": {"the_level_lies": {"in the gap's lower half": "HSE06, DD-r²SCAN, HISS and r²SCAN"}, "the_electron's_capture_is": {"inverted": "HSE06, DD-r²SCAN, HISS and r²SCAN"}, "the_hole's_capture_is": {"not inverted": "HSE06, DD-r²SCAN, HISS and r²SCAN"}, "range_of_λ_among_the_hybrids_as_percent_of_its_mean": 21}, "atoms_in_HSE06": {"orbital_that_takes_the_carrier": "By Löwdin's projections at x = 0.6 and one k-point, which can make like atoms differ, it has 48% on O1 (mostly p) and 36% on F1 (mostly p), and 1% on the half of the atoms that is furthest from the defect.", "bonds_and_near_distances_that_change_most_Å_from_0_to_-1": ["Si1–F1 2.535 → 1.744", "O1–F1 1.398 → 1.985", "Si1–O7 1.581 → 1.675", "O1–Al1 1.930 → 1.838", "O8–Si1 1.584 → 1.640", "Si1–O5 1.585 → 1.629"], "columns": "atom | place at x = 0, in Å from the defect's middle | move to x = 1, in Å | moments at x = 0 and 1, in μB | Bader charges likewise", "nearest_atoms": ["Al1 | -0.99 -0.10 -0.86 | -0.02 0.01 0.16 | 0.00 0.01 | 2.59 2.59", "F1 | 0.99 0.10 0.86 | 0.35 -1.36 -1.19 | 0.00 0.24 | -0.16 -0.71", "O1 | 0.24 -0.96 0.36 | -0.42 0.27 0.47 | 0.00 0.68 | -0.76 -1.07", "O2 | -1.75 1.04 0.11 | -0.21 0.11 -0.12 | 0.00 0.01 | -1.68 -1.67", "O3 | -1.85 -1.49 -1.29 | -0.03 0.06 0.01 | 0.00 0.00 | -1.67 -1.68", "O4 | 0.14 0.47 -1.99 | -0.08 0.04 0.09 | 0.00 0.00 | -1.67 -1.67", "Si1 | 0.74 -2.40 1.18 | -0.01 0.28 -0.11 | 0.00 0.01 | 3.33 3.36", "O5 | 2.19 -2.08 1.74 | -0.03 0.14 0.09 | 0.00 0.00 | -1.67 -1.67", "O6 | 3.23 -1.26 -1.26 | 0.32 -0.05 -0.16 | 0.00 0.01 | -1.67 -1.67", "O7 | -0.31 -2.70 2.32 | 0.07 0.07 0.02 | 0.00 0.02 | -1.67 -1.66", "O8 | 0.70 -3.44 -0.01 | -0.07 -0.04 0.18 | 0.00 0.00 | -1.66 -1.66"]}, "curves_in_HSE06": {"columns": "x | Q in u½Å | the cell's energy in eV above its own minimum, of Al_Si–F_i(0) | of Al_Si–F_i(-1). Brackets mark a point that the curve leaves out, as one charge's electrons are changing their state there or before it, and a dash one that wasn't obtained.", "points": ["-0.32 | -3.15 | 2.528 | (2.705)", "-0.21 | -2.08 | 1.327 | (2.301)", "-0.13 | -1.24 | 0.553 | (2.614)", "-0.06 | -0.55 | 0.122 | (3.451)", "0.00 | 0.00 | 0.000 | (4.531)", "0.10 | 0.98 | 0.443 | (6.424)", "0.20 | 1.96 | 1.653 | (7.638)", "0.30 | 2.94 | 2.880 | (8.851)", "0.40 | 3.93 | 3.180 | (9.129)", "0.50 | 4.91 | 2.542 | (8.467)", "0.60 | 5.89 | 1.818 | 6.679", "0.70 | 6.87 | 1.631 | 3.474", "0.80 | 7.85 | 1.917 | 1.332", "0.90 | 8.83 | 2.235 | 0.283", "1.00 | 9.82 | 2.494 | 0.000", "1.07 | 10.48 | 2.704 | 0.101", "1.17 | 11.47 | 3.137 | 0.549", "1.28 | 12.58 | (3.773) | 1.356", "1.41 | 13.82 | – | 2.567"]}, "host_crystal": {"primitive_cell_Å": ["4.9192 0.0000 0.0000", "-2.4596 4.2602 0.0000", "0.0000 0.0000 5.4160"], "supercell_matrix": [[-2, 1, 0], [-2, -3, 0], [2, 1, 2]], "nearest_image_Å": 13, "means_over_directions_in_r²SCAN": {"optical_permittivity": 2.4, "static_permittivity": 4.5, "mean_longitudinal_optical_phonon_meV": 124}, "masses_of_one_band_and_valley_in_HSE06": {"electron": {"density_of_states": 0.49, "harmonic_mean": 0.49}, "hole": {"density_of_states": 4.2, "harmonic_mean": 3.0}}}, "notes_on_the_results": {"notes_with_values_in_HSE06_unless_they_name_another_method": ["The search for starts, in HSE06 or r²SCAN, met a state well under its own lowest Al_Si–F_i(0), at this charge or another, in which the host had rearranged further or another defect had formed. That state wasn't taken as a start.", "At the other charge's structure Al_Si–F_i(0) has a lower electronic state than the one whose values are given: by 0.72 eV in HSE06 (net spin 2 μB), 1.38 eV in DD-r²SCAN (net spin 2 μB), 1.02 eV in HISS (net spin 2 μB) and 0.46 eV in r²SCAN (net spin 2 μB).", "In HSE06, DD-r²SCAN, HISS and r²SCAN the carrier changes its orbital on the defect between the minima. The curves keep to one orbital, so barriers beyond that change are less sure.", "In HSE06, DD-r²SCAN, HISS and r²SCAN a curve has a hump between the minima, so the straight line is a poor path, and its barriers, phonon energies and cross-sections may be far off.", "A level that involves a strongly relaxed state can depend on the cell. "]}, "run_times": ["HSE06 relaxation and search for lower electronic states in our DFT code, 3 runs (145 atoms): 17 to 24 s each on one H100.", "HSE06 in our DFT code: both charges' relaxations, the points of both curves, and the searches for lower electronic states (145 atoms): 277 s on one H100.", "HSE06 relaxation of the perfect supercell, and band edges in the primitive cell, in our DFT code (144 atoms): 15 s on one H200.", "DD-r²SCAN in our DFT code: both charges' relaxations, the points of both curves, and the searches for lower electronic states (145 atoms): 368 s on one H100.", "DD-r²SCAN relaxation of the perfect supercell, and band edges in the primitive cell, in our DFT code (144 atoms): 16 s on one H200.", "HISS in our DFT code: both charges' relaxations, the points of both curves, and the searches for lower electronic states (145 atoms): 331 s on one H100.", "HISS relaxation of the perfect supercell, and band edges in the primitive cell, in our DFT code (144 atoms): 24 s on one H200.", "r²SCAN in our DFT code: both charges' relaxations, the points of both curves, and the searches for lower electronic states (145 atoms): 1,136 s on 32 vCPUs (AMD EPYC 9755).", "r²SCAN relaxation of the perfect supercell, and band edges in the primitive cell, in our DFT code (144 atoms): 10 s on 32 vCPUs (AMD EPYC)."]}